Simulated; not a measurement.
{"formula": "C6H7NO3S", "space_group": "Pca2_1", "property": "band gap", "method": {"name": "HSE06, without phonons or spin–orbit coupling, but for the values that name the coupling", "program": "dft", "known_error": "In our tests on crystals of molecules or rare-gas atoms, HSE06's gap was 2 to 4.6 eV narrower than our G₀W₀'s and 3.8 narrower than one measured band gap, though 0.3 above one edge of absorption."}, "values": {"band_gap_eV": 5.52, "gap_type": "direct", "valence_top_at": "Γ", "conduction_bottom_at": "Γ", "least_direct_gap_eV": 5.52, "band_gap_with_spin_orbit_eV": 5.51}, "structure": {"cell": {"a": 7.439, "b": 7.21, "c": 13.787}, "sites": [["C", "4a", 0.0326, 0.2353, 0], ["C", "4a", 0.0338, 0.7376, 0.3045], ["C", "4a", 0.0695, 0.6173, 0.4658], ["C", "4a", 0.0733, 0.1183, 0.8392], ["C", "4a", 0.1038, 0.6045, 0.367], ["C", "4a", 0.1064, 0.1042, 0.938], ["H", "4a", 0.0672, 0.8166, 0.6353], ["H", "4a", 0.1028, 0.3418, 0.1331], ["H", "4a", 0.1461, 0.1128, 0.1216], ["H", "4a", 0.1223, 0.5155, 0.5161], ["H", "4a", 0.1306, 0.0182, 0.7894], ["H", "4a", 0.1857, 0.4926, 0.3386], ["H", "4a", 0.1872, -0.0083, 0.9667], ["O", "4a", 0.0685, 0.2321, 0.6231], ["O", "4a", 0.1798, 0.5548, 0.163], ["O", "4a", 0.2244, 0.8859, 0.1685], ["N", "4a", 0.0568, 0.217, 0.1041], ["S", "4a", 0.092, 0.7333, 0.1796]], "relaxed_in": "r²SCAN+rVV10", "starting_structure": "a measured one from the Crystallography Open Database"}, "ground_state": {"method": "r²SCAN+rVV10", "program": "dft", "energy_above_hull_meV_per_atom": 183, "band_gap_eV": 4.59, "magnetic_order": "none"}, "notes_on_the_results": {"notes": ["The gap with spin–orbit coupling is HSE06's, less the 0.01 eV that the coupling takes from the gap in r²SCAN on this structure."]}, "run_times": {"this_property": ["HSE06 single point with band energies (72 atoms, 8 k-points, bands at 6 k-points): 51 s on 32 vCPUs (Intel Xeon).", "r²SCAN single point, 2 runs (72 atoms): 26 s (18 k-points) and 32 s (75 k-points) on 16 vCPUs (Intel Xeon).", "r²SCAN single point with band energies, 2 runs (72 atoms, 18 k-points): 52 s (bands at 21 k-points) and 66 s (bands at 37 k-points) on 16 vCPUs (Intel Xeon).", "r²SCAN+SOC single point with band energies (72 atoms, 18 k-points, with a search for the band edges over many further k-points): 8.0 min on 16 vCPUs (Intel Xeon).", "Together these used 3.4 vCPU-hours.", "Of these, the runs added for a study of the band edges with spin–orbit coupling (methods run: r²SCAN, r²SCAN+SOC) used 2.9 vCPU-hours.", "A calculation may also rest on runs that weren't added for it."]}}